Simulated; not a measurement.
{"formula": "CaZrGe2O7", "space_group": "C2", "property": "Bader charges", "method": {"name": "r²SCAN, with Bader's analysis of the density", "program": "our DFT code", "known_error": "In our tests on over 100 crystals, our DFT code's and VASP's mean charges of an element differed by 0.01 e in the median, and by about 0.3 e at most, in perchlorates, where our DFT code's match a calculation with all the electrons."}, "notes": ["A Bader charge is not an oxidation state: in a salt it's usually smaller, and in an alloy it also counts how the atoms share the space.", "Our own script averages the atoms' charges, and gives any maximum of the density on a bond between two like atoms of a non-metal or metalloid to those atoms.", "The remaining notes are on the crystal's structure and ground state.", "The gap in r²SCAN is typically 20 to 30% too narrow, by our tests."], "structure": {"cell": {"a": 7.001, "b": 8.818, "c": 4.885, "beta": 101.56}, "sites": [["Ca", "2a", 0, 0, 0], ["Zr", "2a", 0, 0.6059, 0], ["Ge", "4c", 0.22, 0.283, 0.4196], ["O", "2b", 0, 0.2141, 0.5], ["O", "4c", 0.1106, 0.7922, 0.2686], ["O", "4c", 0.1903, 0.452, 0.2293], ["O", "4c", 0.2313, 0.6352, 0.7955]], "relaxed_in": "r²SCAN", "starting_structure": "a calculated one from the Open Quantum Materials Database"}, "values": {"mean_charges_e": {"Ca": 1.65, "Zr": 2.74, "Ge": 2.51, "O": -1.34}, "mean_basin_volumes_Å3": {"Ca": 12.3, "Zr": 10.4, "Ge": 7.7, "O": 15.7}}, "ground_state": {"method": "r²SCAN", "program": "our DFT code", "energy_above_hull_meV_per_atom": 5, "magnetic_order": "none"}, "run_times": {"this_property": ["Our DFT code, r²SCAN single point with Bader charges (11 atoms, 288 k-points): 26 s on 4 vCPUs (AMD EPYC)."]}}